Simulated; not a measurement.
{"formula": "Mo2CoB2", "space_group": "Immm", "property": "surface energy and work function", "of": {"face": "(0 0 1)", "terminations": ["half a plane of Mo, with Mo at 0.70 Å beneath it as cut", "half a plane of Mo, with CoB2 at 1.42 Å beneath it as cut"]}, "method": {"name": "r²SCAN on a slab", "program": "dft", "known_error": "In our r²SCAN tests, work functions were 0.2 eV too low on average and up to 0.7 (37 faces of 16 crystals), and five elements' mean surface energies within 21% of measurement; compounds' are untested."}, "notes": ["The slab has no spin, so any moment that Co would take up at the face is left out.", "The surface stress is rough: in our test on one face of a metal, it went from 0.8 to 1.9 N/m with the mesh and the thickness.", "The cut leaves half of one plane on each side, and a face that ends in a whole plane can have very different values.", "The slab's two sides differ, so its energy and stress are their means, and any pair of numbers is in the order of the terminations.", "The slab is bare and stoichiometric. A learned potential (PET-OMat) chose its cut and starting positions, from which r²SCAN relaxed it, with its middle held. A reconstruction may have been missed, and no other thickness was tried."], "values": {"mean_surface_energy_J_per_m2": 3.91, "work_function_eV": [4.59, 3.74], "mean_tensile_surface_stress_averaged_over_directions_N_per_m": 2.5, "outer_atoms_move_out_from_slab_middle_A": [{"Mo": -0.19}, {"Mo": -0.21}]}, "structure": {"cell": {"a": 3.154, "b": 4.538, "c": 7.08}, "sites": [["Mo", "4i", 0, 0, 0.2993], ["Co", "2b", 0, 0.5, 0.5], ["B", "4g", 0, 0.2943, 0]], "relaxed_in": "r²SCAN", "starting_structure": "a calculated one from the Materials Project", "slab": {"atoms": 40, "thickness_A": 14.2, "surface_cell": {"a": 3.15, "b": 9.08, "gamma": 90.0}}}, "ground_state": {"method": "r²SCAN", "program": "dft", "energy_above_hull_meV_per_atom": 0, "magnetic_order": "none"}, "notes_on_the_results": {"notes": ["The cut breaks 34.9 Mo–B (2.32 to 2.50 Å), 27.9 Mo–Co (2.64 to 2.68 Å) and 17.5 Mo–Mo (2.84 to 2.85 Å) bonds per nm², for the two new faces together.", "Another cut of this face gives 3.75 J/m², as the mean of its two sides.", "Another cut of this face gives 3.74 J/m²."]}, "run_times": {"this_property": ["The learned potential PET-OMat, first guess at the structure, which DFT may not use (5 atoms): 10 s on 4 vCPUs (Intel Xeon).", "The learned potential PET-OMat, screening and relaxations of candidate slabs, 3 runs (at most 112 atoms): from 27 s (1 face) to 82 s (12 faces) on 16 vCPUs, summing to 2.3 min.", "r²SCAN relaxation in a fixed cell, 6 runs (cell with vacuum): from 34 s (30 atoms, 63 k-points, 5 steps) to 61 s (40 atoms, 54 k-points, 5 steps) on 16 vCPUs, summing to 4.2 min.", "r²SCAN single point, 9 runs: from 24 s (20 atoms, 324 k-points, cell with vacuum) to 69 s (40 atoms, 117 k-points, cell with vacuum) on 16 vCPUs (AMD EPYC), summing to 5.8 min.", "r²SCAN single point, 2 runs (5 atoms): 54 s (4,160 k-points) and 57 s (4,104 k-points) on 4 vCPUs (AMD EPYC).", "Together these used 3.4 vCPU-hours.", "These runs were for 6 cuts of its faces together."]}}